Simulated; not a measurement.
{"material": "Pt₂Ga₃ on In₂AsP(110)", "family": "metallic compounds on III–V and II–VI semiconductors", "design": {"semiconductor": "In2AsP", "face": "(110)", "contact": "Pt2Ga3"}, "name": "Pt₂Ga₃ on In₂AsP(110)", "semiconductor": "In2AsP", "semiconductor_face": "(110)", "contact": "Pt2Ga3", "contact_structure": "relaxed from COD 7221119", "contact_space_group": "P-3m1", "spin": "none, so any magnetic order is left out", "terminating_element": null, "segregated_element": null, "method": "Periodic cells of alternating semiconductor and contact, each with two interfaces and its own orientation of the contact, which takes the strain. The learned potential PET-MAD chose each cell's endings and arrangement. Our DFT code then relaxed all but the semiconductor's middle in r²SCAN (PAW, 480 eV). A barrier joins r²SCAN's Fermi level to the bulk's HSE06 band edges through the electrostatic potential in that middle, with spin–orbit coupling in the valence edge. It and the interface energy are means of the cell's two interfaces. The interface energy is against the bulk semiconductor and the strained contact, whose strain energy is the learned potential's, at the chemical potentials given, which are in the middle of any range that is left free, and against the pure element for any added atoms. That with no reservoir has each cell at the potentials that favour it least, of those that the two crystals allow with the difference between the two mixed elements held as given. A relaxation has settled once its forces are under 0.12 eV/Å and the next step promises under 0.03 eV, or once they are under 0.35 eV/Å and two steps have gained under 0.03 eV.", "check_against_measurements": {"summary": "This method failed its comparison with measurements on such contacts. Against 47 published barriers of cleanly laid contacts on III–V crystals, nearly all pure metals and two on an antimony-covered face, it was 0.30 eV off (root mean square), and 0.19 eV too low on average. The difference between two contacts on one crystal was 0.22 eV off, which is worse than the 0.17 eV of predicting none, though the difference between two semiconductors under one metal did beat that. These compounds, the ordered alloys and interface energies are unchecked. So these values are this method's, and aren't known to be a real contact's.", "properties": {}}, "notes": ["with one cell, the barrier is that of the arrangement found, and another search could give a different one", "arsenic's chemical potential is against its layers as r²SCAN relaxed them, which lie much further apart than in grey arsenic", "every interface is clean and at 0 K; the search lets the outer 3 to 4 Å of each crystal mix, which for a reactive metal can take up most or all of the contact, as that may be only 11 Å thick", "the search is short and can miss the lowest arrangement, and the barriers have no image lowering or band bending", "the k-mesh is shifted to leave out the zone's centre, so states at a band's very edge aren't sampled; a negative barrier means that the Fermi level lies in the band, and its size is rough", "VASP supplied the band edges' small steps from the k-mesh to the true extrema, and the spin–orbit shift", "the two mixed elements' chemical potentials differ as the energies of formation of InAs and InP do, or as nearly as the contact allows", "In₂AsP is an ordered crystal, which stands for the alloy with equal parts"], "caution": "Some of these results are doubtful; see the notes after them.", "electron_barrier_eV": 0.05, "hole_barrier_eV": 0.71, "hse06_band_gap_eV": 0.75, "interface_energy_J_per_m2": 0.63, "interface_energy_with_no_reservoir_J_per_m2": 0.76, "values_are": "means over the cells", "cells_without_a_result": 0, "barrier_standard_error_eV": 0.21, "barrier_standard_error_is": "from the difference between a cell's two interfaces", "chemical_potentials_against_the_elements_eV": {"In": -0.37, "As": -0.39, "P": -0.37, "Pt": -0.8, "Ga": -0.54}, "cells": [{"contact_face": "(01-11)", "contact_strains_percent": [0.0, -6.2], "area_angstrom2": 102.0, "formula": "As28Ga51In56P28Pt32", "electron_barrier_eV": 0.05, "hole_barrier_eV": 0.71, "interface_energy_J_per_m2": 0.63, "rough_electron_barriers_at_the_semiconductors_upper_and_lower_faces_from_the_field_in_its_middle_eV": [-0.16, 0.25], "k_mesh": [4, 2, 1], "largest_force_eV_per_angstrom": 0.083, "relaxation_settled": true, "thickest_mixed_layer_angstrom": 0.0, "contact_atoms": 83, "contact_atoms_over_3.6_angstrom_from_the_semiconductors": 59, "structure_from_the_learned_potential": {"lattice_angstrom": [[8.496, 0.0, 0.0], [0.0, 12.002, 0.0], [-3.203, 0.962, 43.182]], "species": ["Ga", "Ga", "Ga", "Ga", "Ga", "Ga", "Ga", "Ga", "Pt", "Pt", "Pt", "Pt", "Ga", "Ga", "Ga", "Ga", "Pt", "Pt", "Pt", "Pt", "Ga", "Ga", "Ga", "Ga", "In", "In", "In", "In", "As", "As", "As", "As", "In", "In", "In", "In", "P", "P", "P", "P", "As", "As", "As", "As", "In", "In", "In", "In", "In", "In", "In", "In", "P", "P", "P", "P", "As", "As", "As", "As", "In", "In", "In", "In", "In", "P", "In", "P", "In", "P", "In", "P", "As", "As", "As", "As", "In", "In", "In", "In", "In", "P", "In", "P", "In", "P", "In", "P", "As", "As", "As", "As", "In", "In", "In", "In", "In", "P", "In", "P", "In", "P", "In", "P", "In", "In", "As", "In", "In", "As", "As", "As", "In", "P", "P", "In", "P", "P", "In", "In", "As", "In", "In", "As", "In", "In", "As", "As", "P", "P", "In", "In", "In", "In", "P", "P", "Ga", "Ga", "Ga", "Ga", "Ga", "Ga", "Pt", "Ga", "Pt", "Pt", "Pt", "Ga", "Ga", "Ga", "Ga", "Pt", "Pt", "Pt", "Pt", "Ga", "Ga", "Ga", "Ga", "Ga", "Ga", "Ga", "Ga", "Pt", "Pt", "Pt", "Pt", "Ga", "Ga", "Ga", "Ga", "Pt", "Pt", "Pt", "Pt", "Ga", "Ga", "Ga", "Ga", "Ga", "Ga", "Ga", "Ga", "Pt", "Pt", "Pt", "Pt", "Ga", "Ga", "Ga", "Ga", "Pt", "Pt", "Pt", "Pt"], "cartesian_positions_angstrom": [[5.372, 7.838, -18.841], [3.14, 1.824, -18.845], [7.388, 1.826, -18.844], [1.127, 7.837, -18.841], [5.272, 5.439, -17.685], [1.025, 5.438, -17.684], [3.237, 11.438, -17.695], [7.484, 11.439, -17.693], [5.399, 10.051, -17.428], [1.156, 10.05, -17.429], [3.106, 4.042, -17.404], [7.353, 4.042, -17.402], [0.838, 2.686, -16.616], [3.427, 8.694, -16.627], [7.678, 8.692, -16.623], [5.086, 2.687, -16.615], [2.887, 1.386, -16.153], [1.381, 7.39, -16.153], [5.628, 7.392, -16.154], [7.135, 1.385, -16.153], [5.082, 11.904, -15.693], [0.836, 11.903, -15.694], [7.683, 5.909, -15.684], [3.436, 5.909, -15.684], [2.318, 2.831, -13.872], [6.212, 8.826, -13.873], [1.965, 8.825, -13.873], [6.566, 2.83, -13.872], [4.188, 10.521, -13.834], [0.096, 4.526, -13.83], [8.436, 10.521, -13.835], [4.344, 4.525, -13.83], [8.446, 0.042, -11.689], [4.198, 0.042, -11.688], [0.074, 6.043, -11.684], [4.322, 6.043, -11.684], [6.323, 1.5, -11.676], [2.075, 1.5, -11.677], [6.447, 7.501, -11.672], [2.2, 7.5, -11.672], [8.514, 10.506, -9.553], [8.498, 4.503, -9.55], [4.25, 4.503, -9.55], [4.266, 10.506, -9.551], [6.368, 2.955, -9.557], [2.121, 2.955, -9.556], [2.146, 8.958, -9.556], [6.394, 8.958, -9.556], [4.248, 6.054, -7.428], [8.495, 6.054, -7.428], [8.504, 0.052, -7.429], [4.255, 0.053, -7.428], [2.132, 1.502, -7.432], [6.38, 1.501, -7.432], [6.373, 7.503, -7.432], [2.125, 7.503, -7.432], [0.0, 10.502, -5.309], [0.0, 4.501, -5.309], [4.248, 10.502, -5.309], [4.248, 4.501, -5.309], [6.372, 8.954, -5.309], [6.372, 2.953, -5.309], [2.124, 8.954, -5.309], [2.124, 2.953, -5.309], [0.0, 0.047, -3.186], [6.372, 7.501, -3.186], [0.0, 6.048, -3.186], [6.372, 1.5, -3.186], [4.248, 0.047, -3.186], [2.124, 7.501, -3.186], [4.248, 6.048, -3.186], [2.124, 1.5, -3.186], [0.0, 10.502, -1.062], [0.0, 4.501, -1.062], [4.248, 10.502, -1.062], [4.248, 4.501, -1.062], [6.372, 8.954, -1.062], [6.372, 2.953, -1.062], [2.124, 8.954, -1.062], [2.124, 2.953, -1.062], [0.0, 0.047, 1.062], [6.372, 7.501, 1.062], [0.0, 6.048, 1.062], [6.372, 1.5, 1.062], [4.248, 0.047, 1.062], [2.124, 7.501, 1.062], [4.248, 6.048, 1.062], [2.124, 1.5, 1.062], [0.0, 10.502, 3.186], [0.0, 4.501, 3.186], [4.248, 10.502, 3.186], [4.248, 4.501, 3.186], [6.372, 8.954, 3.186], [6.372, 2.953, 3.186], [2.124, 8.954, 3.186], [2.124, 2.953, 3.186], [0.0, 0.047, 5.309], [6.372, 7.501, 5.309], [0.0, 6.048, 5.309], [6.372, 1.5, 5.309], [4.248, 0.047, 5.309], [2.124, 7.501, 5.309], [4.248, 6.048, 5.309], [2.124, 1.5, 5.309], [2.115, 9.01, 7.366], [6.37, 9.01, 7.366], [8.494, 4.48, 7.426], [2.123, 2.924, 7.429], [6.367, 2.924, 7.429], [4.246, 4.486, 7.438], [4.243, 10.528, 7.482], [8.491, 10.539, 7.49], [8.483, 6.104, 9.481], [6.362, 7.552, 9.473], [2.111, 7.552, 9.472], [4.235, 6.106, 9.499], [6.354, 1.43, 9.548], [2.123, 1.43, 9.549], [4.237, 11.993, 9.682], [8.485, 12.004, 9.697], [8.484, 4.471, 11.51], [6.342, 3.0, 11.534], [2.128, 3.0, 11.535], [4.236, 4.546, 11.59], [2.091, 8.89, 11.641], [6.384, 8.888, 11.642], [4.238, 10.607, 12.006], [8.485, 10.637, 12.027], [2.056, 7.306, 13.665], [6.411, 7.309, 13.669], [8.48, 5.72, 13.783], [4.233, 5.878, 13.855], [6.32, 11.423, 13.86], [2.157, 11.422, 13.86], [2.103, 1.978, 13.854], [6.358, 1.98, 13.855], [4.228, 2.666, 14.94], [8.477, 2.613, 14.985], [1.218, 8.744, 15.371], [7.264, 8.741, 15.373], [2.127, 6.178, 16.174], [6.343, 6.177, 16.176], [4.236, 4.791, 16.311], [4.238, 0.119, 16.302], [8.484, 4.791, 16.33], [6.281, 10.744, 16.456], [2.194, 10.745, 16.455], [8.485, 11.846, 16.484], [4.236, 9.404, 17.051], [6.374, 3.599, 17.1], [2.096, 3.601, 17.102], [8.482, 2.124, 17.526], [4.234, 2.227, 17.56], [6.33, 8.139, 17.704], [2.139, 8.138, 17.705], [8.481, 6.803, 17.951], [4.233, 6.67, 18.06], [2.137, 0.729, 18.035], [6.332, 0.726, 18.036], [6.439, 10.282, 19.113], [8.484, 4.347, 19.106], [2.039, 10.283, 19.112], [4.237, 4.29, 19.201], [8.484, 8.798, 19.634], [2.102, 2.858, 19.575], [4.236, 8.824, 19.668], [6.378, 2.858, 19.575], [2.106, 7.495, 20.196], [4.241, 1.526, 20.132], [6.36, 7.496, 20.195], [8.489, 1.55, 20.149], [6.368, 0.185, 20.734], [8.475, 6.135, 20.814], [2.122, 0.184, 20.734], [4.228, 6.146, 20.813], [8.495, 10.748, 21.14], [2.091, 4.714, 21.204], [4.248, 10.763, 21.136], [6.358, 4.714, 21.205], [8.486, 8.348, 22.3], [2.113, 2.322, 22.336], [4.239, 8.357, 22.318], [6.365, 2.322, 22.336], [2.102, 6.915, 22.717], [4.251, 0.912, 22.678], [6.348, 6.914, 22.717], [8.499, 0.905, 22.682], [4.217, 5.59, 23.336], [6.381, 11.567, 23.278], [8.465, 5.588, 23.333], [2.137, 11.567, 23.278], [8.52, 10.236, 23.872], [2.08, 4.224, 23.893], [4.273, 10.242, 23.886], [6.328, 4.224, 23.893]]}, "structure_relaxed_in_r2scan": {"lattice_angstrom": [[8.496, 0.0, 0.0], [0.0, 12.002, 0.0], [-3.2, 1.1, 43.173]], "species": ["Ga", "Ga", "Ga", "Ga", "Ga", "Ga", "Ga", "Ga", "Pt", "Pt", "Pt", "Pt", "Ga", "Ga", "Ga", "Ga", "Pt", "Pt", "Pt", "Pt", "Ga", "Ga", "Ga", "Ga", "In", "In", "In", "In", "As", "As", "As", "As", "In", "In", "In", "In", "P", "P", "P", "P", "As", "As", "As", "As", "In", "In", "In", "In", "In", "In", "In", "In", "P", "P", "P", "P", "As", "As", "As", "As", "In", "In", "In", "In", "In", "P", "In", "P", "In", "P", "In", "P", "As", "As", "As", "As", "In", "In", "In", "In", "In", "P", "In", "P", "In", "P", "In", "P", "As", "As", "As", "As", "In", "In", "In", "In", "In", "P", "In", "P", "In", "P", "In", "P", "In", "In", "As", "In", "In", "As", "As", "As", "In", "P", "P", "In", "P", "P", "In", "In", "As", "In", "In", "As", "In", "In", "As", "As", "P", "P", "In", "In", "In", "In", "P", "P", "Ga", "Ga", "Ga", "Ga", "Ga", "Ga", "Pt", "Ga", "Pt", "Pt", "Pt", "Ga", "Ga", "Ga", "Ga", "Pt", "Pt", "Pt", "Pt", "Ga", "Ga", "Ga", "Ga", "Ga", "Ga", "Ga", "Ga", "Pt", "Pt", "Pt", "Pt", "Ga", "Ga", "Ga", "Ga", "Pt", "Pt", "Pt", "Pt", "Ga", "Ga", "Ga", "Ga", "Ga", "Ga", "Ga", "Ga", "Pt", "Pt", "Pt", "Pt", "Ga", "Ga", "Ga", "Ga", "Pt", "Pt", "Pt", "Pt"], "cartesian_positions_angstrom": [[5.369, 7.732, -18.827], [3.152, 1.726, -18.831], [7.407, 1.73, -18.836], [1.112, 7.731, -18.827], [5.305, 5.373, -17.683], [1.057, 5.372, -17.681], [3.205, 11.382, -17.694], [7.455, 11.381, -17.696], [5.374, 10.018, -17.43], [1.128, 10.013, -17.43], [3.132, 3.994, -17.404], [7.379, 3.995, -17.405], [0.86, 2.647, -16.588], [3.404, 8.654, -16.606], [7.651, 8.654, -16.609], [5.109, 2.649, -16.583], [2.909, 1.364, -16.126], [1.356, 7.371, -16.141], [5.606, 7.371, -16.139], [7.158, 1.364, -16.126], [5.093, 11.889, -15.747], [0.847, 11.888, -15.747], [7.669, 5.884, -15.744], [3.422, 5.886, -15.744], [2.303, 2.873, -13.886], [6.208, 8.88, -13.897], [1.961, 8.88, -13.899], [6.549, 2.878, -13.884], [4.176, 10.579, -13.834], [0.084, 4.574, -13.828], [8.424, 10.579, -13.835], [4.331, 4.577, -13.829], [8.426, 0.073, -11.684], [4.177, 0.072, -11.684], [0.083, 6.075, -11.682], [4.332, 6.078, -11.682], [6.302, 1.531, -11.68], [2.055, 1.531, -11.679], [6.454, 7.536, -11.687], [2.205, 7.535, -11.689], [8.51, 10.521, -9.556], [8.492, 4.522, -9.554], [4.244, 4.522, -9.556], [4.262, 10.521, -9.556], [6.362, 2.977, -9.56], [2.114, 2.977, -9.56], [2.144, 8.977, -9.564], [6.392, 8.977, -9.563], [4.245, 6.06, -7.435], [8.493, 6.06, -7.434], [8.505, 0.058, -7.435], [4.257, 0.057, -7.435], [2.134, 1.51, -7.432], [6.381, 1.51, -7.432], [6.369, 7.512, -7.433], [2.121, 7.513, -7.434], [0.0, 10.502, -5.309], [0.0, 4.501, -5.309], [4.248, 10.502, -5.309], [4.248, 4.501, -5.309], [6.372, 8.954, -5.309], [6.372, 2.953, -5.309], [2.124, 8.954, -5.309], [2.124, 2.953, -5.309], [0.0, 0.047, -3.186], [6.372, 7.501, -3.186], [0.0, 6.048, -3.186], [6.372, 1.5, -3.186], [4.248, 0.047, -3.186], [2.124, 7.501, -3.186], [4.248, 6.048, -3.186], [2.124, 1.5, -3.186], [0.0, 10.502, -1.062], [0.0, 4.501, -1.062], [4.248, 10.502, -1.062], [4.248, 4.501, -1.062], [6.372, 8.954, -1.062], [6.372, 2.953, -1.062], [2.124, 8.954, -1.062], [2.124, 2.953, -1.062], [0.0, 0.047, 1.062], [6.372, 7.501, 1.062], [0.0, 6.048, 1.062], [6.372, 1.5, 1.062], [4.248, 0.047, 1.062], [2.124, 7.501, 1.062], [4.248, 6.048, 1.062], [2.124, 1.5, 1.062], [0.0, 10.502, 3.186], [0.0, 4.501, 3.186], [4.248, 10.502, 3.186], [4.248, 4.501, 3.186], [6.372, 8.954, 3.186], [6.372, 2.953, 3.186], [2.124, 8.954, 3.186], [2.124, 2.953, 3.186], [0.0, 0.047, 5.309], [6.372, 7.501, 5.309], [0.0, 6.048, 5.309], [6.372, 1.5, 5.309], [4.248, 0.047, 5.309], [2.124, 7.501, 5.309], [4.248, 6.048, 5.309], [2.124, 1.5, 5.309], [2.116, 9.019, 7.366], [6.37, 9.02, 7.366], [8.492, 4.482, 7.423], [2.122, 2.927, 7.431], [6.366, 2.926, 7.432], [4.244, 4.487, 7.431], [4.243, 10.538, 7.476], [8.491, 10.551, 7.487], [8.486, 6.11, 9.485], [6.363, 7.554, 9.461], [2.114, 7.553, 9.462], [4.239, 6.108, 9.499], [6.354, 1.425, 9.531], [2.125, 1.425, 9.531], [4.239, 11.98, 9.699], [8.488, 12.001, 9.714], [8.484, 4.481, 11.499], [6.339, 3.01, 11.506], [2.134, 3.014, 11.502], [4.238, 4.558, 11.58], [2.097, 8.883, 11.631], [6.38, 8.884, 11.63], [4.238, 10.588, 12.005], [8.489, 10.616, 12.025], [2.064, 7.311, 13.64], [6.41, 7.308, 13.638], [8.485, 5.729, 13.784], [4.235, 5.884, 13.86], [6.341, 11.438, 13.911], [2.16, 11.448, 13.912], [2.11, 2.003, 13.834], [6.365, 1.996, 13.837], [4.238, 2.676, 14.956], [8.488, 2.654, 14.986], [1.215, 8.732, 15.376], [7.25, 8.729, 15.368], [2.138, 6.152, 16.221], [6.344, 6.151, 16.221], [4.243, 4.788, 16.324], [4.236, 0.105, 16.344], [8.488, 4.793, 16.343], [6.274, 10.731, 16.486], [2.195, 10.739, 16.482], [8.481, 11.829, 16.513], [4.237, 9.387, 17.074], [6.371, 3.585, 17.143], [2.088, 3.586, 17.14], [8.469, 2.109, 17.517], [4.22, 2.225, 17.559], [6.321, 8.12, 17.699], [2.155, 8.123, 17.698], [8.486, 6.822, 17.968], [4.24, 6.664, 18.094], [2.122, 0.731, 18.064], [6.329, 0.729, 18.062], [6.43, 10.267, 19.135], [8.49, 4.356, 19.108], [2.033, 10.27, 19.128], [4.244, 4.283, 19.205], [8.48, 8.808, 19.678], [2.097, 2.861, 19.601], [4.229, 8.816, 19.693], [6.392, 2.863, 19.607], [2.1, 7.474, 20.183], [4.245, 1.52, 20.15], [6.358, 7.475, 20.183], [8.492, 1.531, 20.158], [6.372, 0.174, 20.749], [8.475, 6.127, 20.846], [2.122, 0.175, 20.75], [4.224, 6.126, 20.834], [8.498, 10.763, 21.182], [2.092, 4.724, 21.234], [4.251, 10.774, 21.152], [6.36, 4.728, 21.233], [8.499, 8.356, 22.306], [2.099, 2.324, 22.334], [4.25, 8.363, 22.309], [6.352, 2.326, 22.333], [2.122, 6.936, 22.724], [4.23, 0.929, 22.704], [6.371, 6.94, 22.72], [8.474, 0.92, 22.71], [4.242, 5.588, 23.328], [6.362, 11.551, 23.267], [8.492, 5.586, 23.332], [2.116, 11.551, 23.266], [8.506, 10.213, 23.926], [2.107, 4.216, 23.922], [4.256, 10.227, 23.917], [6.358, 4.224, 23.916]]}}], "notes_on_the_results": {"notes": ["at electron barriers under 0.10 eV the Fermi level is inside r²SCAN's own conduction band, whose electrons may hold the barrier up", "the search could add or remove atoms at the chemical potentials given, as if from a reservoir, and the interface energy includes what that gained; had the two crystals been their only source, with pure elements left over or the alloy's proportions shifted, the same cells would give 0.76 J/m², or less if those elements reacted in turn"]}, "run_times": ["structure search with the learned potential PET-MAD, 2 runs (176 to 195 atoms): 938 to 1,260 s each on 16 vCPUs (AMD EPYC).", "r²SCAN relaxation in our DFT code (195 atoms): 267 s on 60 vCPUs (AMD EPYC).", "r²SCAN single point in our DFT code (195 atoms): 1,310 s on 60 vCPUs (Intel Xeon)."]}